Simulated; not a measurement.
{"material": "amorphous AlN", "defect": "Ni in place of Al", "method": "These results are calculated by density functional theory, in the hybrid HSE06 unless a key names another functional. The film is modelled by 6 periodic cells, with no surface, which were chosen from 12 for a low energy and a wide gap. First the learned potential PET-MAD-S 1.6 quenched them from the melt at about 100 K/ps, with springs to keep hot anions from pairing. r²SCAN then aged each by keeping whichever of over 100 local disturbances lowered it, and r²SCAN+rVV10 relaxed it to zero stress. Plain r²SCAN then relaxed its atoms once more. Each site is a random Al atom of a cell. The film only relaxes about the defect, and isn't melted or annealed with it, so an impurity that was there during growth may be bonded otherwise. Our plane-wave PAW DFT code relaxed each charge at fixed volume and spin, first in r²SCAN (500 eV) from distorted starts and from the neighbouring charges' structures, and then in HSE06 (450 eV) from the best of those, at the k-point (¼, ¼, ¼), with Γ too for the band edges. Spin–orbit coupling and zero-point motion are left out. Charged cells have Kumagai and Oba's correction, and vertical levels that of Gake et al., both in our own code, with the film's dielectric constants from perturbation theory in r²SCAN, at Γ in one to three of its cells.", "known_error": "In our tests, mostly on vacancies, H and main-group guests in oxides and nitrides, a site's thermodynamic level in HSE06 moved by 0.05 eV in VASP at the same structures (root mean square), by 0.2 in a cell four times as large, and by 0.2 with 60% more starts, which moved a mean of six sites by 0.1. Most hardly moved, and a few by 1 eV or more. Those starts moved HSE06's vertical levels by 0.4 eV, and formation energies in both HSE06 and r²SCAN by 0.2, apart from two sites in Si₃N₄. Where we compared them, HSE06's gaps of such cells lay from about 1.5 eV under measured ones (SiO₂ and AlN) to about 1 over (Nb₂O₅), so whether a level near an edge is in a real film's gap isn't settled.", "check_against_measurements": "We found no measured level of an identified defect in an amorphous nitride. In HSE06, eleven vertical levels in amorphous oxides were 0.9 eV from measured absorption, photoemission and detrapping energies (root mean square), which misses our bar of 0.6, though an absorption also has the attraction that these leave out. The error in a change was 1.2 eV, against 2.1 for predicting none. HSE06's thermodynamic levels in two silicate glasses failed against redox potentials in melts: under 80% of pairs were in order, and changes were worse than predicting none. A melt compensates each charge and these cells don't, and the errors follow the defect's charge, by about 1 eV for each unit.", "definitions": "A level is the Fermi level at which two relaxed charges are equal in energy, whatever barrier lies between them. A vertical level keeps the atoms of its first charge, and has no attraction between electron and hole. Each method's edges are its own highest filled and lowest empty levels of the same cell with nothing added. They can be tail states, and they and the film's own traps can lie on the miscoordinated atoms that a fast quench leaves. U is the level at which a charge gains an electron less that at which it loses one. It is given only at sites where every carrier is on or beside the defect, and the spin on the Ni changes in both steps with no bond between anions made or broken, so its mean needn't be the difference of the mean levels. A carrier counts as spread if under about half of it lies in a sphere of 15 atoms' volume. So small a cell can't hold a shallow, hydrogen-like state. A state with no unpaired electron is spin-restricted. Each method has its own state of each charge, which is the lowest that it found, except that one with a spread carrier has to be 0.7 eV lower to count, and one with a carrier trapped elsewhere 0.5 eV. Charges that weren't tried can be lower, as the film itself can trap further carriers. A bond is any contact within 0.45 Å of the covalent radii's sum that no third atom bridges at over 80°. Formation energies have the Fermi level at the method's own valence edge, and exchange atoms with fcc Ni and fcc Al. They leave out what the glass itself gained, where undoing the defect shows a gain. If the Ni held all the change, its formal valence would be the charge plus 3.", "charges_tried": ["+1", "0", "−1", "−2"], "sites": 6, "levels": [{"charges": "+1/0", "above_valence_edge_in_hse06_ev": {"mean": 0.56, "standard_deviation": 0.33, "sites": 6}, "below_conduction_edge_in_hse06_ev": {"mean": 2.96, "standard_deviation": 0.41, "sites": 6}, "above_valence_edge_by_site_in_hse06_ev": [0.36, 1.15, 0.56, 0.16, 0.58, 0.53], "above_valence_edge_where_all_carriers_are_on_or_beside_the_defect_in_hse06_ev": {"mean": 0.26, "standard_deviation": 0.15, "sites": 2}, "above_valence_edge_in_r2scan_ev": {"mean": 0.07, "standard_deviation": 0.25, "sites": 6}, "notes_on_hse06": ["At 3 of the 6 sites a carrier lies mainly on the film's atoms beyond the defect's first neighbours at charge +1, in a trap that the film has anyway or that the defect made.", "At 1 of the 6 sites a carrier lies mainly on the film's atoms beyond the defect's first neighbours at charge +1 and 0, in a trap that the film has anyway or that the defect made."]}, {"charges": "0/−1", "above_valence_edge_in_hse06_ev": {"mean": 1.05, "standard_deviation": 0.22, "sites": 6}, "below_conduction_edge_in_hse06_ev": {"mean": 2.47, "standard_deviation": 0.16, "sites": 6}, "above_valence_edge_by_site_in_hse06_ev": [1.38, 1.04, 0.98, 1.1, 1.07, 0.7], "above_valence_edge_where_all_carriers_are_on_or_beside_the_defect_in_hse06_ev": {"mean": 1.05, "standard_deviation": 0.25, "sites": 5}, "above_valence_edge_in_r2scan_ev": {"mean": 0.8, "standard_deviation": 0.26, "sites": 6}, "notes_on_hse06": ["At 1 of the 6 sites a carrier lies mainly on the film's atoms beyond the defect's first neighbours at charge 0, in a trap that the film has anyway or that the defect made.", "At 1 of the 6 sites the spin changes on the atoms beside the Ni, and hardly on the Ni itself."]}, {"charges": "−1/−2", "above_valence_edge_in_hse06_ev": {"mean": 3.13, "standard_deviation": 0.55, "sites": 6}, "below_conduction_edge_in_hse06_ev": {"mean": 0.38, "standard_deviation": 0.49, "sites": 6}, "above_valence_edge_by_site_in_hse06_ev": [3.88, 2.24, 3.23, 3.4, 3.21, 2.84], "above_valence_edge_in_r2scan_ev": {"mean": 2.46, "standard_deviation": 0.48, "sites": 6}, "notes_on_hse06": ["At 1 of the 6 sites it lies above the conduction edge, so charge −2 is at best metastable."]}, {"charges": "+1/−1", "above_valence_edge_in_hse06_ev": {"mean": 0.8, "standard_deviation": 0.18, "sites": 6}, "below_conduction_edge_in_hse06_ev": {"mean": 2.72, "standard_deviation": 0.22, "sites": 6}, "above_valence_edge_by_site_in_hse06_ev": [0.87, 1.1, 0.77, 0.63, 0.83, 0.62], "above_valence_edge_where_all_carriers_are_on_or_beside_the_defect_in_hse06_ev": {"mean": 0.75, "standard_deviation": 0.17, "sites": 2}, "above_valence_edge_in_r2scan_ev": {"mean": 0.43, "standard_deviation": 0.17, "sites": 6}, "notes_on_hse06": ["At 4 of the 6 sites a carrier lies mainly on the film's atoms beyond the defect's first neighbours at charge +1, in a trap that the film has anyway or that the defect made."]}], "vertical_levels": [{"from_charge": "+1", "to_charge": "0", "above_valence_edge_in_hse06_ev": {"mean": 0.94, "standard_deviation": 0.2, "sites": 2}, "below_conduction_edge_in_hse06_ev": {"mean": 2.72, "standard_deviation": 0.11, "sites": 2}, "above_valence_edge_by_site_in_hse06_ev": [1.08, null, null, 0.8, null, null], "notes_on_hse06": ["At 4 of the 6 sites there is no value, as a carrier lay away from the defect, the orbital nearest the gap wasn't the defect's, the changed state wasn't found on it, or a calculation failed. The mean leaves such sites out."]}, {"from_charge": "0", "to_charge": "−1", "above_valence_edge_in_hse06_ev": {"mean": 1.88, "standard_deviation": 0.4, "sites": 5}, "below_conduction_edge_in_hse06_ev": {"mean": 1.64, "standard_deviation": 0.39, "sites": 5}, "above_valence_edge_by_site_in_hse06_ev": [2.22, null, 1.67, 1.84, 2.33, 1.35], "notes_on_hse06": ["At 1 of the 6 sites there is no value, as a carrier lay away from the defect, the orbital nearest the gap wasn't the defect's, the changed state wasn't found on it, or a calculation failed. The mean leaves such sites out."]}, {"from_charge": "−1", "to_charge": "0", "above_valence_edge_in_hse06_ev": {"mean": 0.42, "standard_deviation": 0.24, "sites": 3}, "below_conduction_edge_in_hse06_ev": {"mean": 3.16, "standard_deviation": 0.08, "sites": 3}, "above_valence_edge_by_site_in_hse06_ev": [0.65, null, null, 0.44, 0.16, null], "notes_on_hse06": ["At 3 of the 6 sites there is no value, as a carrier lay away from the defect, the orbital nearest the gap wasn't the defect's, the changed state wasn't found on it, or a calculation failed. The mean leaves such sites out."]}, {"from_charge": "−1", "to_charge": "−2", "above_valence_edge_in_hse06_ev": {"mean": 3.99, "standard_deviation": 0.55, "sites": 6}, "below_conduction_edge_in_hse06_ev": {"mean": -0.47, "standard_deviation": 0.52, "sites": 6}, "above_valence_edge_by_site_in_hse06_ev": [4.54, 2.93, 4.13, 4.23, 4.15, 3.97], "notes_on_hse06": ["At 5 of the 6 sites it lies within the conduction band."]}, {"from_charge": "−2", "to_charge": "−1", "above_valence_edge_in_hse06_ev": {"mean": 2.08, "standard_deviation": 0.62, "sites": 6}, "below_conduction_edge_in_hse06_ev": {"mean": 1.44, "standard_deviation": 0.55, "sites": 6}, "above_valence_edge_by_site_in_hse06_ev": [3.13, 1.5, 1.97, 2.05, 2.37, 1.47]}], "u_by_charge_in_hse06_ev": {"0": {"mean": 0.98, "standard_deviation": 0.05, "sites": 2}, "−1": {"mean": 2.3, "standard_deviation": 0.15, "sites": 4}}, "states_in_hse06": [{"charge": "+1", "sites_by_where_its_carriers_lie": {"some trapped elsewhere in the film": 4, "on or beside the defect": 2}, "sites_where_it_is_the_lowest_of_the_charges_tried_somewhere_in_the_gap": 6, "sites_by_unpaired_electrons": {"2": 5, "4": 1}, "sites_by_element_with_most_spin": {"Ni": 6}, "sites_with_a_new_bond_between_anions": {"N–N": 1}, "the_guests_spin_and_bonds_are_of": "the 2 of these sites with no carrier elsewhere", "spin_on_the_added_Ni_where_the_state_has_unpaired_electrons": {"mean": 1.5, "standard_deviation": 0.13, "sites": 2}, "bonds_of_the_added_Ni": {"N": {"mean_number": 4.0, "mean_length_angstrom": 1.91}}, "formation_energy_in_r2scan_ev": {"mean": 4.33, "standard_deviation": 0.74, "sites": 6}}, {"charge": "0", "sites_by_where_its_carriers_lie": {"on or beside the defect": 5, "some trapped elsewhere in the film": 1}, "sites_where_it_is_the_lowest_of_the_charges_tried_somewhere_in_the_gap": 5, "sites_by_unpaired_electrons": {"1": 3, "3": 3}, "sites_by_element_with_most_spin": {"Ni": 5, "N": 1}, "the_guests_spin_and_bonds_are_of": "the 5 of these sites with no carrier elsewhere", "spin_on_the_added_Ni_where_the_state_has_unpaired_electrons": {"mean": 1.57, "standard_deviation": 0.44, "sites": 5}, "bonds_of_the_added_Ni": {"N": {"mean_number": 4.0, "mean_length_angstrom": 1.97}}, "formation_energy_in_r2scan_ev": {"mean": 4.39, "standard_deviation": 0.51, "sites": 6}}, {"charge": "−1", "sites_by_where_its_carriers_lie": {"on or beside the defect": 6}, "sites_where_it_is_the_lowest_of_the_charges_tried_somewhere_in_the_gap": 6, "sites_by_unpaired_electrons": {"2": 6}, "sites_by_element_with_most_spin": {"Ni": 6}, "spin_on_the_added_Ni_where_the_state_has_unpaired_electrons": {"mean": 1.67, "standard_deviation": 0.02, "sites": 6}, "bonds_of_the_added_Ni": {"N": {"mean_number": 4.0, "mean_length_angstrom": 2.05}}, "formation_energy_in_r2scan_ev": {"mean": 5.19, "standard_deviation": 0.65, "sites": 6}}, {"charge": "−2", "sites_by_where_its_carriers_lie": {"on or beside the defect": 6}, "sites_where_it_is_the_lowest_of_the_charges_tried_somewhere_in_the_gap": 5, "sites_by_unpaired_electrons": {"1": 6}, "sites_by_element_with_most_spin": {"Ni": 6}, "spin_on_the_added_Ni_where_the_state_has_unpaired_electrons": {"mean": 1.01, "standard_deviation": 0.12, "sites": 6}, "bonds_of_the_added_Ni": {"N": {"mean_number": 3.5, "mean_length_angstrom": 2.07}, "Al": {"mean_number": 0.5, "mean_length_angstrom": 2.57}}, "formation_energy_in_r2scan_ev": {"mean": 7.65, "standard_deviation": 1.07, "sites": 6}}], "film": {"cells": 6, "atoms_in_a_cell": {"Al": 54, "N": 54}, "atoms_of_all_its_cells_by_number_of_bonds_in_r2scan": {"Al": {"3": 6, "4": 301, "5": 17}, "N": {"3": 14, "4": 291, "5": 19}}, "density_in_r2scan_rvv10_g_per_cm3": 3.12, "static_dielectric_constant_in_r2scan": 9.81, "electronic_dielectric_constant_in_r2scan": 4.37, "gap_in_hse06_ev": 3.52, "gap_in_r2scan_ev": 2.77, "cells_found_to_trap_one_hole_stably_with_nothing_added_in_hse06": "6 of 6", "level_of_that_hole_above_valence_edge_in_hse06_ev": {"mean": 0.6, "standard_deviation": 0.09, "sites": 6}, "cells_found_to_trap_one_electron_stably_with_nothing_added_in_hse06": "5 of 6", "level_of_that_electron_above_valence_edge_in_hse06_ev": {"mean": 3.32, "standard_deviation": 0.23, "sites": 6}}, "run_times": ["a batch of r²SCAN relaxations in our DFT code, 100 runs (108 atoms): 9 to 619 s each on 16 vCPUs (AMD EPYC, Intel Xeon).", "a batch of r²SCAN single points in our DFT code, 6 runs (108 atoms): 7 to 10 s each on 16 vCPUs (AMD EPYC).", "a batch of HSE06 relaxations in our DFT code, 37 runs (108 atoms): 22 to 1,662 s each on 16 vCPUs (AMD EPYC).", "a batch of HSE06 single points in our DFT code, 12 runs (108 atoms): 16 to 889 s each on 16 vCPUs (AMD EPYC)."]}